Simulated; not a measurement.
{"formula": "Bi2AmO4At", "space_group": "P4/mmm", "property": "altermagnetism and spin splitting", "method": {"name": "r²SCAN", "program": "our DFT code", "known_error": "Its classing of a given order agreed with a second analysis for all 137 antiferromagnets in our tests, so it is as sure as the calculated order and structure."}, "notes": ["These values belong to the calculated collinear order, which may well not be the real one, and another order would have others.", "In the calculated order, spins are opposed in all of the Am–Am pairs at 3.98 Å and in none at 5.63 Å. The real crystal's pattern can be another.", "The values leave out spin–orbit coupling.", "The remaining notes are on the crystal's structure and ground state.", "Nearly all the compounds of Am and At from which the hull is built are copies of like elements' compounds, so a missing competing phase is likelier than usual.", "Spin–orbit coupling, left out unless a result names it, is strong in At. In our r²SCAN tests it raised four astatides' formation energies by 0.2 eV per At atom, lowered KAtF₄'s by as much, and narrowed the astatides' gaps by up to 0.9 eV.", "A partly filled 5f shell has several states in r²SCAN, and a calculation can end in one that is up to 0.1 eV per atom above the lowest, with another gap and another ranking of the magnetic orders. In our tests, r²SCAN's volumes for metals with moments on americium ran from 4 to 15% too large. In our tests against measurement, r²SCAN bound trivalent americium too weakly, by about 0.8 eV for each Am atom, and tetravalent by 0.4. So it can make americium divalent where it really isn't.", "The moments on americium are the spins alone, without the orbital moment. In trivalent americium, the usual kind, the orbital moment cancels the spin, so americium may really have no moment.", "DFT can miss strong correlation in the 5f bands of americium, so the real states at the Fermi level may be quite different.", "Without a U, r²SCAN can turn an insulating oxide or halide with moments into a metal.", "r²SCAN can give a metal moments that are too large, or that the real one lacks, and can choose the wrong order."], "structure": {"cell": {"a": 3.978, "c": 9.888}, "sites": [["Bi", "2g", 0, 0, 0.2535], ["Am", "1c", 0.5, 0.5, 0], ["O", "4i", 0, 0.5, 0.1462], ["At", "1d", 0.5, 0.5, 0.5]], "relaxed_in": "r²SCAN", "starting_structure": "a guess, made by putting other elements into another crystal's structure, with its cell estimated from like compounds, by learned potentials and a fit to DFT's volumes"}, "values": {"is_altermagnet": false, "largest_spin_moment_within_a_sphere_μB": 5.54}, "ground_state": {"method": "r²SCAN", "program": "our DFT code", "energy_above_hull_meV_per_atom": 0, "magnetic_order": "antiferromagnetic"}, "repeats": [{"of": "an analysis of altermagnetism", "report": ["VASP calculated it again in r²SCAN, from its magnetic order and with no atom moved. The largest moment in an atom's sphere is 5.51 μB, where it was 5.54.", "Spin symmetry: it isn't an altermagnet, since a translation takes one spin's atoms to the other's, which makes the two spins' bands the same at every k-point. None of the orders that the ground state searched is one.", "VASP made no search of its own for magnetic orders."], "run_times": {"this_calculation": ["VASP, r²SCAN single point (16 atoms, 25 k-points, spin-polarised, light settings): 7.1 min on 4 vCPUs (AMD EPYC).", "VASP, r²SCAN single point (16 atoms, 147 k-points, spin-polarised): 8.9 min on 16 vCPUs (AMD EPYC).", "Together these used 2.8 vCPU-hours."]}}], "notes_on_the_results": {"notes": ["It isn't an altermagnet, since a translation takes one spin's atoms to the other's, which makes the two spins' bands the same at every k-point. None of the orders that were searched is one.", "The remaining notes are on the crystal's structure and ground state.", "Spin–orbit coupling takes the ground state's density of states at the Fermi level from 0.03 to 0.14 per eV per atom."]}}